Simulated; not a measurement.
{"formula": "K2LiAgSe2", "space_group": "Ibam", "property": "refractive index and optical absorption", "method": {"name": "r²SCAN+rVV10 by independent particles, moved to HSE06's gap, without excitons, local fields, phonons or spin–orbit coupling", "program": "dft", "known_error": "In our tests on 54 crystals with direct gaps over 1.2 eV, it missed the refractive index measured below the gap by 3% on average, while Abbe numbers were about a quarter too high, and absorption near the edge was often only half the measured."}, "notes": ["The onsets share the error of HSE06's gap. In our tests on 80 compounds of Cu or Ag, HSE06 missed the measured gap by 0.35 eV on average, and was usually too narrow.", "The remaining notes are on the crystal's structure and ground state.", "r²SCAN+rVV10 puts Cu's and Ag's filled d levels too high, so such a compound's gap is typically 0.6 to 1.1 eV too narrow, and can close."], "values": {"refractive_index_at_long_wavelengths": 2.17, "electronic_permittivity": 4.69, "refractive_index_at_589_nm": 2.32, "refractive_index_at_589_nm_by_polarisation": {"along a": 2.33, "along b": 2.3, "along c": 2.33}, "birefringence_at_long_wavelengths": 0.013, "birefringence_at_589_nm": 0.031, "abbe_number": null, "onset_of_direct_absorption_at_1_per_μm_eV": 2.46, "onset_above_band_gap_eV": 0.13, "onset_of_direct_absorption_at_10_per_μm_eV": 3.5, "direct_absorption_at_589_nm_per_μm": 0, "efficiency_of_an_ideal_solar_cell_0.5_μm_thick_by_direct_absorption_percent": 13.2}, "structure": {"cell": {"a": 6.337, "b": 14.866, "c": 6.301}, "sites": [["K", "8j", 0.2381, 0.3292, 0], ["Li", "4a", 0, 0, 0.25], ["Ag", "4b", 0.5, 0, 0.25], ["Se", "8j", 0.2337, 0.1032, 0]], "relaxed_in": "r²SCAN+rVV10", "starting_structure": "a calculated one from the Alexandria database"}, "ground_state": {"method": "r²SCAN+rVV10", "program": "dft", "energy_above_hull_meV_per_atom": 5, "magnetic_order": "none"}, "notes_on_the_results": {"notes": ["Every transition is moved up by 0.50 eV, which makes the least direct gap 2.33 eV, as in HSE06. That is also its band gap.", "The transition across r²SCAN+rVV10's least direct gap, at Γ, is allowed: its Kane energy 2|p|²/m is 1.67 eV, as a mean over polarisations (0.00 along a, 0.00 along b and 5.0 along c).", "Some polarisation reaches 1 per μm at 2.35 eV, and at 2.70 eV all of them do, a spread of 0.35 eV. By axis, it is first reached at 2.51 eV along a, 2.70 eV along b and 2.35 eV along c.", "Up to 9 eV, the mean ε₂, smoothed by 0.1 eV, has peaks of 4.1 at 4.3 eV, 6.9 at 6.3 eV and 6.8 at 6.9 eV.", "The mean index rises by 0.1779 from 656 to 486 nm, for an Abbe number of 7.4, which doesn't count, since the crystal absorbs at or near those wavelengths.", "Sunlight (AM1.5G) offers 8.5 mA/cm² above the band gap of 2.33 eV, of which a film 500 nm thick on a mirror, with no reflection at its front, absorbs 7.1. With only the radiative loss of a perfect absorber with that gap, a film's efficiency would be 13.2%."]}, "run_times": {"this_property": ["HSE06 single point with band energies (12 atoms, 32 k-points, bands at 2 k-points): 11 s on 16 vCPUs (AMD EPYC).", "r²SCAN+rVV10 single point with independent-particle optics (12 atoms, 64 k-points, 127 bands, k·p interpolation between the k-points): 2.5 min on 4 vCPUs (Intel Xeon).", "r²SCAN+rVV10 single point with independent-particle optics (12 atoms, 64 k-points, 1 k-point for the optics, 22 empty bands): 39 s on 4 vCPUs (Intel Xeon).", "Together these used 15 vCPU-minutes."]}}